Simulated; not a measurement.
{"formula": "Ba2ZnS2F2", "space_group": "P-4m2", "property": "effective masses", "method": {"name": "r²SCAN without spin–orbit coupling or phonons, as the bare bands' conductivity masses, averaged over each edge's carriers at 300 K", "program": "The DFT code and BoltzTraP2 26.3.1", "known_error": "In our tests against HSE06 with spin–orbit coupling, r²SCAN's mean masses were 8% off for the electrons of 12 semiconductors and 13% off for the holes of nine, which were mostly too light."}, "notes": ["A carrier's mass is the harmonic mean over directions.", "The distance to the next band is the least at one k-point, among the states within 0.1 eV of the edge.", "Spin–orbit coupling splits a degenerate valence top, and can make the holes' density-of-states mass lighter.", "Values are capped at 50 mₑ. A heavier mass is only rough, and the interpolation's noise can make it far too light.", "The remaining notes are on the crystal's structure and ground state.", "The gap in r²SCAN is typically 20 to 30% too narrow, by our tests."], "structure": {"cell": {"a": 4.097, "c": 9.028}, "sites": [["Ba", "2g", 0, 0.5, 0.3204], ["Zn", "1a", 0, 0, 0], ["S", "2g", 0, 0.5, 0.8559], ["F", "1c", 0.5, 0.5, 0.5], ["F", "1d", 0, 0, 0.5]], "relaxed_in": "r²SCAN", "starting_structure": "a calculated one from the Open Quantum Materials Database"}, "values": {"electron_mass_mₑ": 0.4, "electron_masses_by_direction_mₑ": {"in the ab plane": 0.31, "along c": 0.87}, "electron_density_of_states_mass_mₑ": 0.42, "effective_density_of_conduction_states_at_300_K_per_cm3": 6.9e+18, "conduction_bottom_at": "Γ", "distance_to_the_next_conduction_band_eV": 0.6, "hole_mass_mₑ": 1.9, "hole_masses_by_direction_mₑ": {"in the ab plane": 1.3, "along c": "over 50"}, "hole_density_of_states_mass_mₑ": 5.3, "effective_density_of_valence_states_at_300_K_per_cm3": 3e+20, "valence_top_at": "Γ", "distance_to_the_next_valence_band_eV": 0.0}, "ground_state": {"method": "r²SCAN", "program": "dft", "energy_above_hull_meV_per_atom": 52, "magnetic_order": "none"}, "notes_on_the_results": {"notes": ["Holes, whose edge lies at Γ: 1.28 mₑ in the ab plane and 260 along c, with a harmonic mean of 1.91. Their density-of-states mass, with all bands and valleys, is 5.28 mₑ. Two bands meet at the edge, to within 5 meV."]}, "run_times": {"this_property": ["r²SCAN single point with band energies, 5 runs (7 atoms, 64 k-points): from 8 s (bands at 1 k-point) to 14 s (bands at 143 k-points) on 4 vCPUs (AMD EPYC), summing to 59 s.", "r²SCAN single point with band energies, 2 runs (7 atoms, 64 k-points, bands at 320 k-points): 9 to 10 s each on 16 vCPUs (AMD EPYC).", "BoltzTraP2, band interpolation and Boltzmann transport (7 atoms, 4 bands, 365 irreducible k-points): 16 s on 4 vCPUs (AMD EPYC).", "Together these used 10 vCPU-minutes."]}}